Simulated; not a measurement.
{"formula": "MgAgAu2", "space_group": "Pmmn", "property": "Bader charges", "method": {"name": "r²SCAN, with Bader's analysis of the density", "program": "our DFT code", "known_error": "In our tests on over 100 crystals, our DFT code's and VASP's mean charges of an element differed by 0.01 e in the median, and by about 0.3 e at most, in perchlorates, where our DFT code's match a calculation with all the electrons."}, "notes": ["A Bader charge is not an oxidation state: in a salt it's usually smaller, and in an alloy it also counts how the atoms share the space.", "Our own script averages the atoms' charges, and gives any maximum of the density on a bond between two like atoms of a non-metal or metalloid to those atoms.", "Electrons between the atoms, as in an electride, count as an atom's unless the density has a maximum there.", "The values leave out spin–orbit coupling."], "caution": "The crystal's structure or ground state is in some doubt; see the notes after the results.", "structure": {"origin_choice": 2, "cell": {"a": 4.752, "b": 5.82, "c": 5.012}, "sites": [["Mg", "2a", 0.25, 0.25, 0.1781], ["Ag", "2b", 0.25, 0.75, 0.1746], ["Au", "4e", 0.25, -0.0006, 0.6794]], "relaxed_in": "r²SCAN", "starting_structure": "a calculated one from the Alexandria database"}, "values": {"mean_charges_e": {"Mg": 1.64, "Ag": -0.1, "Au": -0.77}, "mean_basin_volumes_Å3": {"Mg": 5.7, "Ag": 17.9, "Au": 22.8}}, "ground_state": {"method": "r²SCAN", "program": "our DFT code", "energy_above_hull_meV_per_atom": 1, "magnetic_order": "none"}, "notes_on_the_results": {"notes": ["The remaining notes are on the crystal's structure and ground state.", "Learned potentials relaxed some other structures of this formula and put them higher, and DFT didn't calculate them, so one may still be lower."]}, "run_times": {"this_property": ["Our DFT code, r²SCAN single point with Bader charges (8 atoms, 588 k-points): 29 s on 4 vCPUs (AMD EPYC)."]}}